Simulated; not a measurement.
{"formula": "CaLaO2(O2)", "space_group": "Cm", "property": "phonon spectrum", "method": {"name": "harmonic phonons by finite displacements in r²SCAN", "program": "The DFT code for the forces and phonopy 4.13 for the dynamical matrices, with our own scripts for the force constants, their interpolation and the sums", "known_error": "In our tests of r²SCAN on magnetic insulators, mostly with a U, the highest optical frequency at Γ, without any longitudinal shift, was typically 1% from the measured one and at worst 35% (17 crystals), and the entropy, which lacks the spins' part, up to 22% too low (4). Those tests had phonopy's usual interpolation, and not this one, which hasn't been tested against measurement. It's least sure for the softest sound waves, which it can make too stiff or too soft, and so for the displacements, above all in layers, chains or molecules."}, "notes": ["The force constants are from frozen waves at 6 distinct wavevectors, on a superlattice that is at least 7 Å across. One further wave was calculated apart, and the interpolation doesn't use it.", "On a superlattice under 10 Å across the displacements may be off by 5% or more, since it has few of the long waves on which they rest.", "The sums over the modes are given whether or not the crystal survives to each temperature, and leave out anharmonicity, thermal expansion and the spins' part.", "An instability between the calculated wavevectors could be missed, as could a weak one to a uniform strain.", "The Debye temperature is that of a Debye spectrum with the same mean frequency, and can lie far from the usual one, which rests on the sound waves.", "Wavevectors q are in the reciprocal axes of the conventional cell.", "The remaining notes are on the crystal's structure and ground state.", "Where the moments lie on non-metals, the gap in r²SCAN can be far narrower than a hybrid functional's.", "r²SCAN can choose the wrong magnetic order, or give one to a crystal that really has none."], "caution": "Some of these results are doubtful; see the notes after them.", "structure": {"cell": {"a": 6.742, "b": 4.083, "c": 6.808, "beta": 99.55}, "sites": [["Ca", "2a", 0, 0, 0], ["La", "2a", 0.4094, 0, 0.4106], ["O", "2a", 0.0583, 0, 0.3538], ["O", "2a", 0.3554, 0, 0.0703], ["O", "2a", 0.6541, 0, 0.7702], ["O", "2a", 0.7945, 0, 0.6524]], "relaxed_in": "r²SCAN", "starting_structure": "a calculated one from the Alexandria database"}, "values": {"has_imaginary_modes": false, "highest_frequency_cm-1": 1137, "optical_frequencies_at_gamma_cm-1": [124, 132, 136, 142, 208, 210, 233, 253, 313, 333, 348, 382, 391, 438, 1137], "frequencies_at_zone_boundary_cm-1": {"q = (0, 0, 1/2)": [37, 42, 83, 114, 116, 145, 146, 195, 211, 237, 278, 316, 331, 350, 382, 392, 477, 1128], "q = (1, 0, 0)": [58, 85, 97, 133, 165, 172, 191, 210, 231, 233, 253, 286, 301, 350, 378, 400, 515, 1084], "q = (1/2, 1/2, 1/2)": [81, 89, 114, 144, 160, 171, 192, 214, 229, 234, 257, 285, 290, 343, 367, 421, 532, 1100], "q = (1/2, 1/2, 0)": [81, 105, 114, 137, 167, 180, 190, 212, 223, 248, 253, 278, 288, 340, 367, 421, 531, 1097], "q = (1, 0, 1/2)": [83, 94, 95, 138, 156, 159, 195, 204, 231, 245, 251, 281, 305, 348, 377, 402, 517, 1088]}, "dispersion_cm-1": {"(ζ, 0, 0)": {"ζ = 0": [0, 0, 0, 124, 132, 136, 142, 208, 210, 233, 253, 313, 333, 348, 382, 391, 438, 1137], "ζ = 1/4*": [34, 37, 73, 121, 134, 149, 153, 206, 209, 236, 252, 309, 330, 355, 382, 390, 447, 1129], "ζ = 1/2*": [59, 67, 110, 128, 136, 159, 189, 196, 209, 241, 252, 298, 321, 370, 376, 387, 472, 1110], "ζ = 3/4*": [66, 88, 91, 135, 161, 164, 191, 207, 220, 240, 252, 289, 308, 357, 381, 392, 502, 1092], "ζ = 1": [58, 85, 97, 133, 165, 172, 191, 210, 231, 233, 253, 286, 301, 350, 378, 400, 515, 1084]}, "(0, ζ, 0)": {"ζ = 0": [0, 0, 0, 124, 132, 136, 142, 208, 210, 233, 253, 313, 333, 348, 382, 391, 438, 1137], "ζ = 1/4*": [46, 59, 104, 122, 141, 158, 181, 208, 213, 234, 253, 304, 312, 364, 380, 393, 471, 1122], "ζ = 1/2*": [91, 102, 120, 137, 166, 192, 198, 206, 222, 232, 256, 267, 317, 328, 397, 421, 501, 1098], "ζ = 3/4*": [99, 104, 109, 152, 156, 176, 203, 212, 226, 229, 250, 269, 314, 341, 389, 434, 488, 1087], "ζ = 1": [58, 85, 97, 133, 165, 172, 191, 210, 231, 233, 253, 286, 301, 350, 378, 400, 515, 1084]}, "(0, 0, ζ)": {"ζ = 0": [0, 0, 0, 124, 132, 136, 142, 208, 210, 233, 253, 313, 333, 348, 382, 391, 438, 1137], "ζ = 1/8*": [13, 15, 30, 123, 129, 139, 143, 207, 210, 236, 254, 313, 333, 348, 382, 391, 444, 1136], "ζ = 1/4*": [25, 28, 56, 119, 124, 142, 144, 203, 211, 239, 263, 314, 332, 348, 382, 392, 459, 1132], "ζ = 3/8*": [34, 38, 75, 116, 119, 145, 145, 198, 211, 237, 274, 316, 331, 349, 382, 392, 472, 1129], "ζ = 1/2": [37, 42, 83, 114, 116, 145, 146, 195, 211, 237, 278, 316, 331, 350, 382, 392, 477, 1128]}}, "density_of_states": {"bin_width_cm-1": 100, "percent_of_modes": [11, 28, 27, 19, 7, 2, 0, 0, 0, 0, 3, 3]}, "mean_frequency_cm-1": 287, "mean_frequency_by_element_cm-1": {"Ca": 203, "La": 141, "O": 344}, "debye_temperature_of_the_mean_frequency_K": 550, "widest_gap_cm-1": 552, "branch_groups": [{"branches": 17, "range_cm-1": [0, 532], "kinetic_energy_percent": {"O": 65, "Ca": 18, "La": 18}}, {"branches": 1, "range_cm-1": [1084, 1137], "kinetic_energy_percent": {"O": 100}}], "zero_point_energy_meV_per_atom": 53.3, "vibrational_free_energy_meV_per_atom": {"50 K": 53, "100 K": 51, "200 K": 38, "298 K": 17, "600 K": -89, "1000 K": -285}, "vibrational_entropy_J_per_K_mol_atoms": {"50 K": 1.9, "100 K": 6.9, "200 K": 17.2, "298 K": 25.0, "600 K": 40.7, "1000 K": 53.0}, "isochoric_heat_capacity_J_per_K_mol_atoms": {"50 K": 4.1, "100 K": 11.0, "200 K": 18.2, "298 K": 20.9, "600 K": 23.6, "1000 K": 24.4}, "isochoric_specific_heat_at_298_K_J_per_g_K": 0.517, "mean_on_site_force_constant_N_per_m": {"Ca": 108, "La": 210, "O": 173}, "rms_displacement_along_one_axis_at_298_K_Å": {"Ca": 0.093, "La": 0.08, "O": 0.117}, "rms_displacement_along_one_axis_at_0_K_Å": {"Ca": 0.05, "La": 0.034, "O": 0.068}, "rms_displacement_by_axis_at_298_K_Å": {"Ca": {"a": 0.093, "b": 0.098, "c": 0.09}, "La": {"a": 0.074, "b": 0.077, "c": 0.089}, "O": {"a": 0.111, "b": 0.132, "c": 0.108}}}, "ground_state": {"method": "r²SCAN", "program": "dft", "energy_above_hull_meV_per_atom": 113, "magnetic_order": "ferromagnetic", "kind_of_order_is_decided_in_this_method": false}, "notes_on_the_results": {"notes": ["For the interpolation, each force constant is shared among its pair's periodic images, with weights that fall as the seventh power of their distance, and the shares are then adjusted to meet Born and Huang's conditions of rotational invariance and zero stress. That leaves the modes at the superlattice's own wavevectors as they were calculated.", "Calculated apart, the lowest mode is 28 cm⁻¹ at q = (1/8, 1/8, 0), where the interpolation gives 29.", "With so small a gap the electrons are smeared by 0.15 eV, as a metal's are, which can put some of them across it.", "The band gap in r²SCAN is too small for Born charges, so the LO–TO splitting is left out near Γ, and the top of each band of modes may be too low. So may the highest frequency, and any gap between the bands may be too wide or not be real.", "The zone's boundary is listed only where a wave doubles the cell. The softest mode there has 68% of its kinetic energy on La, 16% on Ca and 16% on O, and moves the atoms mostly along b.", "The forces are those of its calculated ferromagnetic order at 0 K.", "The dispersion's lines are in the reciprocal axes of the conventional cell, and run from Γ up to the wave that doubles the primitive cell. A point with * is interpolated, which is least sure for the lowest branches, and can make a real mode imaginary, or an imaginary one real. On a superlattice under 10 Å across, a low mode with * can be off by half or more, as one was in our test of HfVGe. Without the LO–TO splitting, its longitudinal modes may be too low at ζ = 0, and any interpolated point is less sure.", "The remaining notes are on the crystal's structure and ground state.", "The magnetic order is undecided, since the lowest states are too close to rank with confidence.", "The gap depends on the order: in r²SCAN and on the same k-points, another state, with opposed spins and no net moment, has a gap that is 0.18 eV wider."]}, "run_times": {"this_property": ["r²SCAN single point, 116 runs (spin-polarised): from 20 s (6 atoms, 960 k-points) to 7.3 min (48 atoms, 140 k-points) on 16 vCPUs (AMD EPYC), summing to 3.0 h.", "phonopy, phonon spectrum and thermal properties from given force constants (6 atoms): 2 s on 4 vCPUs (AMD EPYC).", "phonopy, phonon spectrum and thermal properties from given force constants (6 atoms): 1 s on 1 vCPU (Intel Xeon).", "phonopy, phonon density of states from given force constants (6 atoms): 1 s on 1 vCPU (Intel Xeon).", "phonopy, phonon dispersion from given force constants (6 atoms): 1 s on 1 vCPU (Intel Xeon).", "Together these used 48 vCPU-hours."]}}